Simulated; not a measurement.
{"formula": "Fe2SeS3", "space_group": "Pm", "property": "Bader charges", "method": {"name": "r²SCAN, with Bader's analysis of the density", "program": "our DFT code", "known_error": "In our tests on over 100 crystals, our DFT code's and VASP's mean charges of an element differed by 0.01 e in the median, and by about 0.3 e at most, in perchlorates, where our DFT code's match a calculation with all the electrons."}, "notes": ["Sites are numbered by element in the order of the structure's list, and are given only where an element's atoms differ by 0.05 e or more.", "A Bader charge is not an oxidation state: in a salt it's usually smaller, and in an alloy it also counts how the atoms share the space.", "Our own script averages the atoms' charges, and gives any maximum of the density on a bond between two like atoms of a non-metal or metalloid to those atoms."], "structure": {"cell": {"a": 4.528, "b": 3.431, "c": 5.496, "beta": 90.92}, "sites": [["Fe", "1a", 0, 0, 0], ["Fe", "1b", 0.4854, 0.5, 0.5123], ["Se", "1a", 0.7895, 0, 0.382], ["S", "1a", 0.2037, 0, 0.6358], ["S", "1b", 0.2919, 0.5, 0.1292], ["S", "1b", 0.7, 0.5, 0.8816]], "relaxed_in": "r²SCAN", "starting_structure": "a calculated one from the Open Quantum Materials Database"}, "values": {"mean_charges_e": {"Fe": 0.76, "Se": -0.16, "S": -0.46}, "charges_of_unlike_sites_e": {"S1": -0.49, "S2": -0.45, "S3": -0.43}, "mean_basin_volumes_Å3": {"Fe": 9.4, "Se": 17.5, "S": 16.4}}, "ground_state": {"method": "r²SCAN", "program": "our DFT code", "energy_above_hull_meV_per_atom": 31, "magnetic_order": "none"}, "notes_on_the_results": {"notes": ["The remaining notes are on the crystal's structure and ground state.", "At its size, the gap in r²SCAN is typically 20 to 40% too narrow, by our tests, and can be under half the real one."]}, "run_times": {"this_property": ["Our DFT code, r²SCAN single point with Bader charges (6 atoms, 420 k-points): 25 s on 4 vCPUs (AMD EPYC)."]}}